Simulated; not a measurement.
{"formula": "MnAl2Se2S2", "space_group": "C2", "property": "altermagnetism and spin splitting", "method": {"name": "r²SCAN", "program": "dft", "known_error": "Its classing of a given order agreed with a second analysis for all 137 antiferromagnets in our tests, so it is as sure as the calculated order and structure."}, "notes": ["These values belong to the calculated collinear order, which may well not be the real one, and another order would have others.", "In the calculated order, spins are parallel out to 5.54 Å, and opposed in all of the Mn–Mn pairs at 5.65 Å and in half at 6.55 Å. The real crystal's pattern can be another.", "The remaining notes are on the crystal's structure and ground state.", "r²SCAN can choose the wrong magnetic order, or give one to a crystal that really has none."], "caution": "The crystal's structure or ground state is in some doubt; see the notes after the results.", "structure": {"cell": {"a": 7.838, "b": 10.487, "c": 5.538, "beta": 133.85}, "sites": [["Mn", "2a", 0, 0, 0], ["Al", "2a", 0, 0.5057, 0], ["Al", "2b", 0, 0.2635, 0.5], ["Se", "4c", 0.2343, 0.6416, 0.4818], ["S", "4c", 0.2249, 0.3796, 0.9786]], "relaxed_in": "r²SCAN", "starting_structure": "a calculated one from the Open Quantum Materials Database"}, "values": {"is_altermagnet": false, "largest_spin_moment_within_a_sphere_μB": 4.24}, "ground_state": {"method": "r²SCAN", "program": "dft", "energy_above_hull_meV_per_atom": 5, "magnetic_order": "antiferromagnetic"}, "notes_on_the_results": {"notes": ["It isn't an altermagnet, since a translation takes one spin's atoms to the other's, which makes the two spins' bands the same at every k-point. None of the orders that were searched is one.", "The remaining notes are on the crystal's structure and ground state.", "Without a U, the gap in r²SCAN of a compound with moments on an open d shell can be several times too narrow."]}}